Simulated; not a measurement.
{"formula": "Ag8Zn4Ga", "space_group": "C2/m", "property": "electric field gradients and quadrupole couplings", "method": {"name": "r²SCAN", "program": "dft", "known_error": "In our tests on 74 crystals, 83 quadrupole couplings of various elements lay typically 10% from the measured ones, and within 25% four times in five, though small ones can be far off."}, "notes": ["The gradients are for atoms at rest. Vzz is the tensor's principal value of largest size. A coupling is the size of eQVzz/h, for the isotope's tabulated quadrupole moment Q (Stone, IAEA, INDC(NDS)-0833, 2021). A site's number counts its element's sites in the structure's order."], "caution": "Some of these results are doubtful; see the notes after them.", "values": {"sites": {"Ag1": {"Vzz_1e21_V_per_m2": -1.92, "asymmetry": 0.31}, "Ag2": {"Vzz_1e21_V_per_m2": 3.34, "asymmetry": 0.51}, "Ag3": {"Vzz_1e21_V_per_m2": 2.15, "asymmetry": 0.07}, "Ag4": {"Vzz_1e21_V_per_m2": 1.62, "asymmetry": 0.4}, "Zn1": {"Vzz_1e21_V_per_m2": -0.58, "asymmetry": 0.89, "isotope": "67Zn", "quadrupole_coupling_size_MHz": 1.71, "highest_NQR_line_MHz": 0.46}, "Zn2": {"Vzz_1e21_V_per_m2": -0.65, "asymmetry": 0.28, "isotope": "67Zn", "quadrupole_coupling_size_MHz": 1.9, "highest_NQR_line_MHz": 0.562}, "Ga": {"Vzz_1e21_V_per_m2": -1.53, "asymmetry": 0.04, "Vzz_axis": "at 35° to its shortest bond (to Ag)", "isotope": "69Ga", "quadrupole_coupling_size_MHz": 6.33, "highest_NQR_line_MHz": 3.17}}}, "structure": {"cell": {"a": 9.001, "b": 4.148, "c": 11.341, "beta": 96.93}, "sites": [["Ag", "4i", 0.0747, 0, 0.7703], ["Ag", "4i", 0.2404, 0, 0.316], ["Ag", "4i", 0.3093, 0, 0.0744], ["Ag", "4i", 0.4449, 0, 0.6108], ["Zn", "4i", 0.1441, 0, 0.5398], ["Zn", "4i", 0.3843, 0, 0.8408], ["Ga", "2a", 0, 0, 0]], "relaxed_in": "r²SCAN", "starting_structure": "a calculated one from the Alexandria database"}, "ground_state": {"method": "r²SCAN", "program": "dft", "energy_above_hull_meV_per_atom": 33, "magnetic_order": "none"}, "notes_on_the_results": {"notes": ["At Ga, a coarser mesh of k-points changes the gradient by 12%.", "By Löwdin's projections, Ga's p orbital along the axis of Vzz holds 1.03 electrons, and the two across it 1.03 each on average. These counts move charge from anions to cations, so they compare only between sites with like neighbours, and to about 0.03 electron. In our tests an imbalance of under 0.2 electron followed the gradient poorly.", "At Ag1, Ag2, Ag3, Ag4, Zn1 and Zn2, a coarser mesh of k-points may change the gradient by up to a quarter, or by 0.04 × 10²¹ V/m² where it is small.", "Where the asymmetry is near 1, Vzz's sign and axis say little."]}, "run_times": {"this_property": ["r²SCAN single point with electric field gradients, 2 runs (13 atoms): 23 s (480 k-points) and 37 s (960 k-points) on 16 vCPUs (AMD EPYC).", "r²SCAN single point (13 atoms, 432 k-points): 26 s on 16 vCPUs (AMD EPYC).", "Together these used 23 vCPU-minutes."]}}